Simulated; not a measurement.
{"formula": "Cs2CdI3Cl", "space_group": "Immm", "property": "Bader charges", "method": {"name": "r²SCAN+rVV10, with Bader's analysis of the density", "program": "our DFT code", "known_error": "In our tests on over 100 crystals, our DFT code's and VASP's mean charges of an element differed by 0.01 e in the median, and by about 0.3 e at most, in perchlorates, where our DFT code's match a calculation with all the electrons."}, "notes": ["Sites are numbered by element in the order of the structure's list, and are given only where an element's atoms differ by 0.05 e or more.", "A Bader charge is not an oxidation state: in a salt it's usually smaller, and in an alloy it also counts how the atoms share the space.", "Our own script averages the atoms' charges, and gives any maximum of the density on a bond between two like atoms of a non-metal or metalloid to those atoms.", "The values leave out spin–orbit coupling.", "The remaining notes are on the crystal's structure and ground state.", "The gap of a halide in r²SCAN+rVV10 is typically 25 to 35% too narrow, by our tests.", "With spin–orbit coupling a gap in r²SCAN+rVV10 is usually too narrow, so it needn't be nearer the real one than the gap without."], "values": {"mean_charges_e": {"Cs": 0.83, "Cd": 1.02, "I": -0.65, "Cl": -0.73}, "charges_of_unlike_sites_e": {"I1": -0.59, "I2": -0.68}, "mean_basin_volumes_Å3": {"Cs": 40.3, "Cd": 17.6, "I": 52.5, "Cl": 32.4}}, "structure": {"cell": {"a": 5.37, "b": 5.866, "c": 18.827}, "sites": [["Cs", "4i", 0, 0, 0.3607], ["Cd", "2a", 0, 0, 0], ["I", "2d", 0.5, 0, 0.5], ["I", "4i", 0, 0, 0.158], ["Cl", "2b", 0, 0.5, 0.5]], "relaxed_in": "r²SCAN+rVV10", "starting_structure": "a calculated one from the Alexandria database"}, "ground_state": {"method": "r²SCAN+rVV10", "program": "our DFT code", "energy_above_hull_meV_per_atom": 30, "magnetic_order": "none"}, "repeats": [{"of": "Bader's analysis", "report": ["The program critic2 divided VASP's r²SCAN+rVV10 density of our DFT code's structure among the atoms by Bader's method.", "Bader charges, in e, as each element's mean: Cs +0.83, Cd +1.00, I −0.64 and Cl −0.73.", "Where an element's atoms differ, their charges by site are: I1 −0.59 and I2 −0.67."]}], "notes_on_the_results": {"notes": ["The basins leave out 3% of the cell, where the density is under 0.001 electrons per bohr³."]}, "run_times": {"this_property": ["Our DFT code, r²SCAN+rVV10 single point with Bader charges (7 atoms, 147 k-points): 33 s on 4 vCPUs (Intel Xeon)."]}}